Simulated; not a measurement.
{"formula": "Ti3RhGe2", "space_group": "Immm", "property": "relaxed structure and formation energy", "method": {"name": "r²SCAN", "program": "dft", "known_error": "On alloys and other crystals with few anions or none in our tests, it missed measured formation enthalpies by 0.05 eV per atom and volumes by 1.5% on average. Its competing phases and elements may have used any of our builds. Put on one zero, their energies agreed within 0.13 meV per atom in nine of ten, but about one magnetic run in fifty ended in another state."}, "notes": ["A learned potential took the relaxation's first steps, and DFT finished it. No distortion of lower symmetry was looked for, except any that an order of spins or orbitals brings, so the crystal may be unstable against one.", "The hull is built from a list of measured and predicted phases of these elements, in the same method. Most of those were relaxed by a learned potential and then loosely by DFT, which in a few left the potential's cell as it was.", "In our tests the cohesive energies of 22 transition metals missed by 0.4 eV per atom on average, and a compound carries its elements' errors in proportion.", "The states at the Fermi level are averaged over about 0.1 eV.", "A label such as Ti1 counts that element's sites, in the structure's order.", "The formation energy is relative to ω-Ti (lower in r²SCAN than its usual form), fcc Rh and diamond Ge.", "Our list of phases has no other structure of this formula, so none was compared."], "values": {"formation_energy_eV_per_atom": -0.752, "energy_above_hull_meV_per_atom": 36, "cohesive_energy_eV_per_atom": 5.29, "band_gap_eV": 0.0, "states_at_fermi_level_per_eV_per_atom": 0.78, "unenhanced_sommerfeld_coefficient_mJ_per_K2_per_mol_of_atoms": 1.85, "density_g_per_cm3": 6.91, "volume_Å3_per_atom": 15.68, "magnetic_order": "none", "dimensions_of_bonding": 3, "is_polar": false, "nearest_neighbours_Å": {"Rh–Ge": 2.6, "Ti–Ge": 2.6, "Ti–Rh": 2.62}, "neighbours": {"Ti1": "4 Rh at 2.62 Å, 4 Ge at 2.71 Å and 4 Ti at 2.98 Å [distorted cuboctahedron]", "Ti2": "5 Ge (1 at 2.60 and 4 at 2.66 Å), 6 Ti (2 at 2.98 and 4 at 3.36 Å) and 2 Rh at 3.08 Å", "Rh": "4 Ge at 2.60 Å and 8 Ti (4 at 2.62 and 4 at 3.08 Å)", "Ge": "2 Rh at 2.60 Å and 7 Ti (1 at 2.60, 4 at 2.66 and 2 at 2.71 Å)"}, "shortest_distances_of_other_pairs_Å": {"Rh–Rh": 3.53, "Ge–Ge": 3.53}, "lowest_mixture_of_other_formulas": [{"formula": "Ti5Ge3", "space_group": "P6_3/mcm", "share_of_atoms": 0.544, "formation_energy_eV_per_atom": -0.75, "structure_is_from": "the Materials Project"}, {"formula": "TiRhGe", "space_group": "Ima2", "share_of_atoms": 0.388, "formation_energy_eV_per_atom": -0.833, "structure_is_from": "the Materials Project"}, {"formula": "Ti9Rh11", "space_group": "I4/m", "share_of_atoms": 0.068, "formation_energy_eV_per_atom": -0.842, "structure_is_from": "our own calculations"}], "energy_above_that_mixture_meV_per_atom": 36}, "structure": {"cell": {"a": 3.53, "b": 3.86, "c": 13.81}, "sites": [["Ti", "2a", 0, 0, 0], ["Ti", "4j", 0.5, 0, 0.1734], ["Rh", "2c", 0.5, 0.5, 0], ["Ge", "4j", 0.5, 0, 0.3618]], "relaxed_in": "r²SCAN", "before_relaxation": {"source": "a calculated one from the Alexandria database", "space_group": "Immm", "cell": {"a": 3.55, "b": 3.882, "c": 13.869}, "sites": [["Ti", "2a", 0, 0, 0], ["Ti", "4j", 0.5, 0, 0.173], ["Rh", "2c", 0.5, 0.5, 0], ["Ge", "4j", 0.5, 0, 0.3612]]}}, "notes_on_the_results": {"notes": ["No lower state came from starting with parallel or opposed spins."]}, "run_times": {"relaxation_and_ground_state": ["The learned potential PET-MAD, first guess at the structure, which DFT may not use (6 atoms): 11 s on 4 vCPUs (AMD EPYC).", "r²SCAN single point, 17 runs: from 8 s (6 atoms, 336 k-points, light settings) to 28 s (12 atoms, 168 k-points, spin-polarised, light settings) on 4 vCPUs (AMD EPYC), summing to 4.7 min.", "r²SCAN single point, 3 runs (12 atoms, 240 k-points, spin-polarised, light settings): 14 to 15 s each on 16 vCPUs (AMD EPYC), summing to 44 s.", "r²SCAN relaxation (6 atoms, 392 k-points, 6 steps): 17 s on 4 vCPUs (AMD EPYC).", "r²SCAN single point with band energies (6 atoms, 480 k-points, bands at 391 k-points): 8 s on 16 vCPUs (AMD EPYC).", "Together these used 34 vCPU-minutes."]}}